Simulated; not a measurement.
{"series": "decomposition of an adsorbed fragment, as the crystal changes (reaction: PH₂* → PH* + H*; face: (110); cover of the other sites: none; site: two bonded surface atoms; other atom's group: H)", "what_changes": "the crystal", "about": "These values are gathered from the members' own records, and the series may have further members that aren't given here. A pair of members is compared in the methods that have both. The methods disagree on it if two put it in opposite orders, each by more than any stated margin, and it's otherwise too close to tell if one is within that margin. Signs are counted likewise. A percentage is null where the mean size is within the margin. Agreement between methods doesn't show that they're right.", "quantities": [{"quantity": "the barrier from the lowest earlier minimum on the surface to the saddle, in eV", "methods_and_checks": ["Plane-wave PAW DFT on slabs in the DFT code, with no zero-point terms. A learned potential proposed the structures, r²SCAN+rVV10 converged them, and any other method is a single point on those. This sort of step missed our check against measurements. Against a barrier that we estimated from the measured lifetime of SiH₃ on Si(001) and an assumed prefactor, with zero-point terms added and the lowest of our mechanisms, r²SCAN+rVV10 was 0.34 eV too low (36% of its size). On the same structures the error was 0.34 eV (37%) in HSE06-D3(BJ), 0.53 eV (56%) in rev-vdW-DF2, 0.40 eV (43%) in RPBE. RPBE has no dispersion term, so can put a state that dispersion binds, as it does a large adsorbed molecule, far too high. The methods' agreement is therefore also counted without it."], "members": [{"member": "GaAs, at two bonded surface atoms (Ga–PH₂ and As–H)", "r²SCAN+rVV10": 1.8, "HSE06-D3(BJ)": 1.81, "rev-vdW-DF2": 1.64, "RPBE": 1.81, "ωB97M-V": 2.24}, {"member": "GaSb, at two bonded surface atoms (Ga–PH₂ and Sb–H)", "note": "Its own record lists a doubt.", "r²SCAN+rVV10": 1.77, "HSE06-D3(BJ)": 1.81, "rev-vdW-DF2": 1.56, "RPBE": 1.73}, {"member": "InAs, at two bonded surface atoms (In–PH₂ and As–H)", "note": "Its own record lists a doubt.", "r²SCAN+rVV10": 1.45, "HSE06-D3(BJ)": 1.51, "rev-vdW-DF2": 1.34, "RPBE": 1.53, "ωB97M-V": 1.91}], "agreement": {"margin": 0.03, "all methods but RPBE": {"on_each_member's_sign": {"agree": 3, "disagree": 0}, "on_each_pair's_order": {"agree": 2, "disagree": 0, "too_close_to_tell": 1}}, "all methods": {"on_each_member's_sign": {"agree": 3, "disagree": 0}, "on_each_pair's_order": {"agree": 2, "disagree": 0, "too_close_to_tell": 1}}, "HSE06-D3(BJ) against r²SCAN+rVV10": {"on_each_member's_sign": {"agree": 3, "disagree": 0}, "on_each_pair's_order": {"agree": 2, "disagree": 0, "too_close_to_tell": 1}, "mean_difference": 0.0367, "mean_absolute_difference_as_percent_of_the_mean_size": 2.2, "mean_absolute_difference_in_changes_between_members_as_percent_of_their_mean_size": 14.3}, "rev-vdW-DF2 against r²SCAN+rVV10": {"on_each_member's_sign": {"agree": 3, "disagree": 0}, "on_each_pair's_order": {"agree": 2, "disagree": 0, "too_close_to_tell": 1}, "mean_difference": -0.16, "mean_absolute_difference_as_percent_of_the_mean_size": 9.6, "mean_absolute_difference_in_changes_between_members_as_percent_of_their_mean_size": 28.6}, "ωB97M-V against r²SCAN+rVV10": {"on_each_member's_sign": {"agree": 2, "disagree": 0}, "on_each_pair's_order": {"agree": 1, "disagree": 0}, "mean_difference": 0.45, "mean_absolute_difference_as_percent_of_the_mean_size": 27.7, "mean_absolute_difference_in_changes_between_members_as_percent_of_their_mean_size": 5.7}, "RPBE against r²SCAN+rVV10": {"on_each_member's_sign": {"agree": 3, "disagree": 0}, "on_each_pair's_order": {"agree": 2, "disagree": 0, "too_close_to_tell": 1}, "mean_difference": 0.0167, "mean_absolute_difference_as_percent_of_the_mean_size": 2.6, "mean_absolute_difference_in_changes_between_members_as_percent_of_their_mean_size": 34.3}}}, {"quantity": "the largest rise on the whole way from the reactants to the products, any desorption included, in eV", "methods_and_checks": ["Plane-wave PAW DFT on slabs in the DFT code, with no zero-point terms. A learned potential proposed the structures, r²SCAN+rVV10 converged them, and any other method is a single point on those. This sort of step missed our check against measurements. Against a barrier that we estimated from the measured lifetime of SiH₃ on Si(001) and an assumed prefactor, with zero-point terms added and the lowest of our mechanisms, r²SCAN+rVV10 was 0.34 eV too low (36% of its size). On the same structures the error was 0.34 eV (37%) in HSE06-D3(BJ), 0.53 eV (56%) in rev-vdW-DF2, 0.40 eV (43%) in RPBE. RPBE has no dispersion term, so can put a state that dispersion binds, as it does a large adsorbed molecule, far too high. The methods' agreement is therefore also counted without it."], "members": [{"member": "GaAs, at two bonded surface atoms (Ga–PH₂ and As–H)", "r²SCAN+rVV10": 1.8, "HSE06-D3(BJ)": 1.81, "rev-vdW-DF2": 1.64, "RPBE": 1.81, "ωB97M-V": 2.24}, {"member": "GaSb, at two bonded surface atoms (Ga–PH₂ and Sb–H)", "note": "Its own record lists a doubt.", "r²SCAN+rVV10": 1.77, "HSE06-D3(BJ)": 1.81, "rev-vdW-DF2": 1.56, "RPBE": 1.73}, {"member": "InAs, at two bonded surface atoms (In–PH₂ and As–H)", "note": "Its own record lists a doubt.", "r²SCAN+rVV10": 1.45, "HSE06-D3(BJ)": 1.51, "rev-vdW-DF2": 1.34, "RPBE": 1.53, "ωB97M-V": 1.91}], "agreement": {"margin": 0.03, "all methods but RPBE": {"on_each_member's_sign": {"agree": 3, "disagree": 0}, "on_each_pair's_order": {"agree": 2, "disagree": 0, "too_close_to_tell": 1}}, "all methods": {"on_each_member's_sign": {"agree": 3, "disagree": 0}, "on_each_pair's_order": {"agree": 2, "disagree": 0, "too_close_to_tell": 1}}, "HSE06-D3(BJ) against r²SCAN+rVV10": {"on_each_member's_sign": {"agree": 3, "disagree": 0}, "on_each_pair's_order": {"agree": 2, "disagree": 0, "too_close_to_tell": 1}, "mean_difference": 0.0367, "mean_absolute_difference_as_percent_of_the_mean_size": 2.2, "mean_absolute_difference_in_changes_between_members_as_percent_of_their_mean_size": 14.3}, "rev-vdW-DF2 against r²SCAN+rVV10": {"on_each_member's_sign": {"agree": 3, "disagree": 0}, "on_each_pair's_order": {"agree": 2, "disagree": 0, "too_close_to_tell": 1}, "mean_difference": -0.16, "mean_absolute_difference_as_percent_of_the_mean_size": 9.6, "mean_absolute_difference_in_changes_between_members_as_percent_of_their_mean_size": 28.6}, "ωB97M-V against r²SCAN+rVV10": {"on_each_member's_sign": {"agree": 2, "disagree": 0}, "on_each_pair's_order": {"agree": 1, "disagree": 0}, "mean_difference": 0.45, "mean_absolute_difference_as_percent_of_the_mean_size": 27.7, "mean_absolute_difference_in_changes_between_members_as_percent_of_their_mean_size": 5.7}, "RPBE against r²SCAN+rVV10": {"on_each_member's_sign": {"agree": 3, "disagree": 0}, "on_each_pair's_order": {"agree": 2, "disagree": 0, "too_close_to_tell": 1}, "mean_difference": 0.0167, "mean_absolute_difference_as_percent_of_the_mean_size": 2.6, "mean_absolute_difference_in_changes_between_members_as_percent_of_their_mean_size": 34.3}}}, {"quantity": "the reaction energy, in eV", "methods_and_checks": ["Plane-wave PAW DFT on slabs in the DFT code, with no zero-point terms. A learned potential proposed the structures, r²SCAN+rVV10 converged them, and any other method is a single point on those. This sort of step missed our check against measurements. Against a barrier that we estimated from the measured lifetime of SiH₃ on Si(001) and an assumed prefactor, with zero-point terms added and the lowest of our mechanisms, r²SCAN+rVV10 was 0.34 eV too low (36% of its size). On the same structures the error was 0.34 eV (37%) in HSE06-D3(BJ), 0.53 eV (56%) in rev-vdW-DF2, 0.40 eV (43%) in RPBE. RPBE has no dispersion term, so can put a state that dispersion binds, as it does a large adsorbed molecule, far too high. The methods' agreement is therefore also counted without it."], "members": [{"member": "GaAs, at two bonded surface atoms (Ga–PH₂ and As–H)", "r²SCAN+rVV10": 0.42, "HSE06-D3(BJ)": 0.42, "rev-vdW-DF2": 0.35, "RPBE": 0.46, "ωB97M-V": 0.53}, {"member": "GaSb, at two bonded surface atoms (Ga–PH₂ and Sb–H)", "note": "Its own record lists a doubt.", "r²SCAN+rVV10": 0.45, "HSE06-D3(BJ)": 0.47, "rev-vdW-DF2": 0.41, "RPBE": 0.48}, {"member": "InAs, at two bonded surface atoms (In–PH₂ and As–H)", "note": "Its own record lists a doubt.", "r²SCAN+rVV10": 0.6, "HSE06-D3(BJ)": 0.62, "rev-vdW-DF2": 0.55, "RPBE": 0.64, "ωB97M-V": 0.73}], "agreement": {"margin": 0.03, "all methods but RPBE": {"on_each_member's_sign": {"agree": 3, "disagree": 0}, "on_each_pair's_order": {"agree": 2, "disagree": 0, "too_close_to_tell": 1}}, "all methods": {"on_each_member's_sign": {"agree": 3, "disagree": 0}, "on_each_pair's_order": {"agree": 2, "disagree": 0, "too_close_to_tell": 1}}, "HSE06-D3(BJ) against r²SCAN+rVV10": {"on_each_member's_sign": {"agree": 3, "disagree": 0}, "on_each_pair's_order": {"agree": 2, "disagree": 0, "too_close_to_tell": 1}, "mean_difference": 0.0133, "mean_absolute_difference_as_percent_of_the_mean_size": 2.7, "mean_absolute_difference_in_changes_between_members_as_percent_of_their_mean_size": 11.1}, "rev-vdW-DF2 against r²SCAN+rVV10": {"on_each_member's_sign": {"agree": 3, "disagree": 0}, "on_each_pair's_order": {"agree": 2, "disagree": 0, "too_close_to_tell": 1}, "mean_difference": -0.0533, "mean_absolute_difference_as_percent_of_the_mean_size": 10.9, "mean_absolute_difference_in_changes_between_members_as_percent_of_their_mean_size": 16.7}, "ωB97M-V against r²SCAN+rVV10": {"on_each_member's_sign": {"agree": 2, "disagree": 0}, "on_each_pair's_order": {"agree": 1, "disagree": 0}, "mean_difference": 0.12, "mean_absolute_difference_as_percent_of_the_mean_size": 23.5, "mean_absolute_difference_in_changes_between_members_as_percent_of_their_mean_size": 11.1}, "RPBE against r²SCAN+rVV10": {"on_each_member's_sign": {"agree": 3, "disagree": 0}, "on_each_pair's_order": {"agree": 2, "disagree": 0, "too_close_to_tell": 1}, "mean_difference": 0.0367, "mean_absolute_difference_as_percent_of_the_mean_size": 7.5, "mean_absolute_difference_in_changes_between_members_as_percent_of_their_mean_size": 5.6}}}]}